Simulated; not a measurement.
{"formula": "CsPbBr3", "space_group": "Pnma", "property": "the elastic constants, and the bulk, shear and Young's moduli, in a hybrid", "method": {"name": "small strains in a hybrid, starting from the crystal as relaxed in B3LYP", "program": "dft", "run_in": "B3LYP", "as_run": ["The DFT code strained the relaxed crystal in B3LYP. Its stresses are corrected for a coarse k-mesh by runs of r²SCAN."], "in_general": "The crystal is strained slightly along each independent direction, in the hybrid that relaxed it and its own magnetic order. Each cell's atoms are relaxed on a coarse k-mesh, and r²SCAN's change of stress on a fine one corrects for that, except in a magnetic or correlated insulator, or where a strain nearly closes r²SCAN's gap. The moduli are Hill's means at 0 K. The DFT code relaxes the crystal and each strained cell's atoms, and gives the stresses. Our own scripts combine them and fit the constants."}, "notes": ["The DFT code strained the relaxed crystal in B3LYP. Its stresses are corrected for a coarse k-mesh by runs of r²SCAN."], "values": {"bulk_modulus_in_GPa": 17, "shear_modulus_in_GPa": 7, "Young's_modulus_in_GPa": 18}, "structure": {"cell": {"a": 8.621, "b": 11.997, "c": 8.382}, "sites": [["Cs", "4c", 0.0562, 0.25, 0.4844], ["Pb", "4a", 0, 0, 0], ["Br", "4c", 0.4834, 0.25, 0.5769], ["Br", "8d", 0.2084, 0.5399, 0.7062]], "relaxed_in": "B3LYP", "starting_structure": "a measured one from the Crystallography Open Database"}, "notes_on_the_results": {"notes": ["Elastic constants in GPa (atoms relaxed under strains of about 1%, x along a and y in the plane of a and b): C₁₁ = 26.4, C₁₂ = 9.7, C₁₃ = 15.2, C₂₂ = 30.5, C₂₃ = 10.8, C₃₃ = 21.7, C₄₄ = 5.2, C₅₅ = 9.9, C₆₆ = 6.3.", "A polycrystal, by Hill's mean: bulk modulus 16.6 GPa, shear modulus 6.7 GPa, Young's modulus 17.8 GPa, Poisson's ratio 0.32.", "Held at the hybrid's lattice and not its own, and with its atoms relaxed, r²SCAN gives a bulk modulus of 14.2 GPa and a shear modulus of 7.0 GPa."]}, "run_times": {"this_calculation": ["r²SCAN relaxation in a fixed cell for the elastic constants, 7 runs (20 atoms, 24 k-points): from 29 s to 62 s (both of those: 6 steps) on 16 vCPUs, summing to 5.2 min.", "B3LYP relaxation in a fixed cell for the elastic constants, 6 runs (20 atoms, 4 k-points): from 2.8 min to 6.6 min (both of those: 3 steps) on 16 vCPUs, summing to 27 min.", "r²SCAN single point for the elastic constants, 12 runs (20 atoms): from 6 s (4 k-points) to 18 s (24 k-points) on 4 vCPUs (AMD EPYC), summing to 2.3 min.", "Together these used 8.9 vCPU-hours."]}}